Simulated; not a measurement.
{"formula": "AuScGeS3", "space_group": "Cmcm", "property": "relaxed structure and formation energy", "method": {"name": "r²SCAN", "program": "dft", "known_error": "On compounds other than oxides and halides in our tests, it missed measured formation enthalpies by 0.06 eV per atom and volumes by 1.6% on average. Its competing phases and elements may have used any of our builds. Put on one zero, their energies agreed within 0.13 meV per atom in nine of ten, but about one magnetic run in fifty ended in another state."}, "notes": ["A learned potential took the relaxation's first steps, and DFT finished it. No distortion of lower symmetry was looked for, except any that an order of spins or orbitals brings, so the crystal may be unstable against one.", "The values with spin–orbit coupling rest on a further run, with no atom moved. All the others leave it out.", "The hull is built from a list of measured and predicted phases of these elements, in the same method. Most of those were relaxed by a learned potential and then loosely by DFT, which in a few left the potential's cell as it was.", "In our tests the cohesive energies of 22 transition metals missed by 0.4 eV per atom on average, and a compound carries its elements' errors in proportion.", "A label such as S1 counts that element's sites, in the structure's order.", "Our list of phases has no other structure of this formula, so none was compared."], "structure": {"cell": {"a": 3.738, "b": 13.53, "c": 9.896}, "sites": [["Au", "4c", 0, 0.3355, 0.25], ["Sc", "4a", 0, 0, 0], ["Ge", "4c", 0, 0.6799, 0.25], ["S", "4c", 0, 0.0563, 0.25], ["S", "8f", 0, 0.3688, 0.0187]], "relaxed_in": "r²SCAN", "before_relaxation": {"source": "a calculated one from the Open Quantum Materials Database", "space_group": "Cmcm", "cell": {"a": 3.744, "b": 13.644, "c": 9.93}, "sites": [["Au", "4c", 0, 0.3378, 0.25], ["Sc", "4a", 0, 0, 0], ["Ge", "4c", 0, 0.6809, 0.25], ["S", "4c", 0, 0.0566, 0.25], ["S", "8f", 0, 0.3692, 0.0171]]}}, "values": {"formation_energy_eV_per_atom": -0.97, "energy_above_hull_meV_per_atom": 96, "cohesive_energy_eV_per_atom": 4.34, "band_gap_eV": 0.76, "gap_is_direct": false, "least_direct_gap_eV": 1.02, "density_g_per_cm3": 5.45, "volume_Å3_per_atom": 20.85, "magnetic_order": "none", "formation_energy_with_spin_orbit_eV_per_atom": -0.965, "band_gap_with_spin_orbit_eV": 0.72, "least_direct_gap_with_spin_orbit_eV": 0.99, "dimensions_of_bonding": 3, "is_polar": false, "nearest_neighbours_Å": {"Au–S": 2.33, "Ge–S": 2.51, "Sc–S": 2.58}, "neighbours": {"Au": "2 S at 2.33 Å (158° apart) and 2 Ge at 2.82 Å [AuS₂Ge₂, with angles of 83, 98 and 158°]", "Sc": "6 S (4 at 2.58 and 2 at 2.59 Å) [ScS₆ octahedron, angles 82 to 98°]", "Ge": "4 S (2 at 2.51 and 2 at 2.74 Å) and 2 Au at 2.82 Å [GeS₄, all to one side, with angles of 81, 96 and 152°]", "S1": "2 Ge at 2.51 Å and 2 Sc at 2.59 Å", "S2": "1 Au at 2.33 Å, 2 Sc at 2.58 Å and 1 Ge at 2.74 Å"}, "shortest_distances_of_other_pairs_Å": {"Au–Au": 3.74, "Sc–Sc": 3.74, "Ge–Ge": 3.74, "Au–Sc": 3.82, "Sc–Ge": 3.94}, "lowest_mixture_of_other_formulas": [{"formula": "Sc2S3", "space_group": "Fddd", "share_of_atoms": 0.417, "formation_energy_eV_per_atom": -2.197, "structure_is_from": "the Materials Project"}, {"formula": "GeS2", "space_group": "P2_1/c", "share_of_atoms": 0.375, "formation_energy_eV_per_atom": -0.402, "structure_is_from": "the Materials Project"}, {"formula": "Au", "share_of_atoms": 0.167}, {"formula": "Ge", "share_of_atoms": 0.042}], "energy_above_that_mixture_meV_per_atom": 96}, "notes_on_the_results": {"notes": ["Through its 6 S, Sc shares edges with 2 Sc and 4 Ge, and corners with 2 Sc (Sc–S–Sc 146°). Through its 4 S, Ge shares edges with 4 Sc, and corners with 2 Ge (Ge–S–Ge 96°). That count leaves out Au.", "The formation energy is relative to fcc Au, hcp Sc (ferromagnetic in r²SCAN, unlike the real metal; the moments lower that metal by about 40 meV per Sc atom), diamond Ge and orthorhombic S₈.", "No moments survive from a start with parallel spins.", "The band gap is indirect, from Γ to the zone-boundary point k = (0, 1, 0). The least direct gap lies at Γ. Here k is in the reciprocal axes of the conventional cell.", "At its size, the gap in r²SCAN is typically 20 to 40% too narrow, by our tests, and can be under half the real one."]}, "run_times": {"relaxation_and_ground_state": ["The learned potential PET-MAD, first guess at the structure, which DFT may not use (12 atoms): 11 s on 4 vCPUs (AMD EPYC).", "r²SCAN single point, 4 runs (12 atoms): from 10 s (81 k-points) to 19 s (192 k-points) on 4 vCPUs (AMD EPYC), summing to 59 s.", "r²SCAN relaxation (12 atoms, 96 k-points, 6 steps): 9 s on 16 vCPUs (AMD EPYC).", "r²SCAN single point with band energies (12 atoms, 120 k-points, bands at 118 k-points): 9 s on 16 vCPUs (AMD EPYC).", "r²SCAN single point with band energies (12 atoms, 120 k-points, bands at 16 k-points): 16 s on 4 vCPUs (AMD EPYC).", "r²SCAN+SOC single point with band energies (12 atoms, 81 k-points, bands at 11 k-points): 11 s on 16 vCPUs (AMD EPYC).", "Together these used 13 vCPU-minutes."]}}